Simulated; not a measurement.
{"formula": "Eu2ScNbO7", "space_group": "Imma", "property": "electric field gradients and quadrupole couplings", "method": {"name": "r²SCAN", "program": "dft", "known_error": "In our tests on 74 crystals, none a known magnet or with a U, 83 quadrupole couplings lay typically 10% from the measured ones, but small ones can be far off, and in four salts with nearly degenerate d orbitals Fe's Mössbauer splittings were mostly 1.6 to 3 times too large."}, "notes": ["The gradients are for atoms at rest. Vzz is the tensor's principal value of largest size. A coupling is the size of eQVzz/h, for the isotope's tabulated quadrupole moment Q (Stone, IAEA, INDC(NDS)-0833, 2021). A site's number counts its element's sites in the structure's order.", "Spin–orbit coupling is left out, which can move the gradients at and beside Eu. In our tests it moved some heavy elements' by next to nothing, and Bi's in Bi₂Se₃ by over half.", "The gradients are those of the magnetic state, whose order, uneven filling of the orbitals or slight distortion can give a site a gradient or an asymmetry that the structure's symmetry forbids. Where it makes a site's atoms differ, the largest is given. An NQR line leaves out the hyperfine field of that order, which would split it.", "The remaining notes are on the crystal's structure and ground state.", "r²SCAN puts Eu's filled 4f levels too high, which narrows the gap of a compound of divalent Eu or closes it, and its volume can be 5% too small. It also binds trivalent Eu too weakly, by about 0.6 eV for each Eu atom beyond its usual error, in our test against measurement.", "Beside the open 4f shell of trivalent Ce, Eu or Yb, the gap in r²SCAN usually opens at the 4f levels, and was 4 to 8 times too narrow in our tests on five oxides.", "r²SCAN can choose the wrong magnetic order, or give one to a crystal that really has none."], "caution": "Some of these results are doubtful; see the notes after them.", "values": {"sites": {"Eu1": {"Vzz_1e21_V_per_m2": null}, "Eu2": {"Vzz_1e21_V_per_m2": null}, "Sc": {"Vzz_1e21_V_per_m2": 5.24, "asymmetry": 0.34, "isotope": "45Sc", "quadrupole_coupling_size_MHz": 27.9, "highest_NQR_line_MHz": 5.9}, "Nb": {"Vzz_1e21_V_per_m2": 12.8, "asymmetry": 0.33, "Vzz_axis": "at 68° to its shortest bond (to O)", "isotope": "93Nb", "quadrupole_coupling_size_MHz": 98.8, "highest_NQR_line_MHz": 16.3}, "O1": {"Vzz_1e21_V_per_m2": -0.48, "asymmetry": 0.77, "isotope": "17O", "quadrupole_coupling_size_MHz": 0.295, "highest_NQR_line_MHz": 0.081}, "O2": {"Vzz_1e21_V_per_m2": 1.59, "asymmetry": 0.61, "isotope": "17O", "quadrupole_coupling_size_MHz": 0.983, "highest_NQR_line_MHz": 0.277}, "O3": {"Vzz_1e21_V_per_m2": -3.0, "asymmetry": 0.48, "isotope": "17O", "quadrupole_coupling_size_MHz": 1.86, "highest_NQR_line_MHz": 0.536}, "O4": {"Vzz_1e21_V_per_m2": 2.31, "asymmetry": 0.77, "isotope": "17O", "quadrupole_coupling_size_MHz": 1.43, "highest_NQR_line_MHz": 0.393}}}, "structure": {"cell": {"a": 7.321, "b": 7.473, "c": 10.441}, "sites": [["Eu", "4a", 0, 0, 0], ["Eu", "4c", 0.25, 0.25, 0.25], ["Sc", "4d", 0.25, 0.25, 0.75], ["Nb", "4b", 0, 0, 0.5], ["O", "4e", 0, 0.25, 0.1295], ["O", "4e", 0, 0.25, 0.4325], ["O", "4e", 0, 0.25, 0.8487], ["O", "16j", 0.199, 0.0338, 0.625]], "relaxed_in": "r²SCAN", "starting_structure": "a calculated one from the Alexandria database"}, "ground_state": {"method": "r²SCAN", "program": "dft", "energy_above_hull_meV_per_atom": 7, "magnetic_order": "ferromagnetic"}, "notes_on_the_results": {"notes": ["In 10²¹ V/m², Vzz comes out as −16.6 (asymmetry 0.66) at Eu1 and −20.2 (asymmetry 0.64) at Eu2. That isn't given as a value, since the f shell isn't half full, and this calculation can't be relied on for which of its orbitals are filled.", "By Löwdin's projections, Nb's d orbitals hold 3.01 electrons, and dxy + dx²−y² − (dxz + dyz)/2 − dz² is +0.08, with z along the axis of Vzz. These counts move charge from anions to cations, so they compare only between sites with like neighbours, and to about 0.03 electron. A positive imbalance makes Vzz more positive, but uneven p orbitals, which aren't counted, often outweigh it.", "The remaining notes are on the crystal's structure and ground state.", "Its Eu has a moment of about 6 μB, which marks it as trivalent, or nearly so. The real trivalent ion has no moment in its ground state, since its orbital moment, which is left out here, cancels its spin. r²SCAN also puts its one empty majority-spin 4f level at or just above the Fermi level, which closes any real gap or makes it far too narrow."]}, "run_times": {"this_property": ["r²SCAN single point with electric field gradients (22 atoms, 160 k-points, spin-polarised): 32 s on 16 vCPUs (AMD EPYC).", "r²SCAN single point (22 atoms, 160 k-points, spin-polarised): 38 s on 16 vCPUs (AMD EPYC).", "Together these used 19 vCPU-minutes."]}}